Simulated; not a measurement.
{"formula": "K3PaPu3Se8", "space_group": "R-3m", "property": "relaxed structure and formation energy", "method": {"name": "r²SCAN+rVV10", "program": "dft", "known_error": "On compounds of Pa to Cm in our tests, with or without rVV10, it missed over 50 measured formation enthalpies by 0.07 to 0.08 eV per atom and 147 volumes by 2.2% on average."}, "notes": ["A learned potential took the relaxation's first steps, and DFT finished it. No distortion of lower symmetry was looked for, except any that an order of spins or orbitals brings, so the crystal may be unstable against one.", "The values with spin–orbit coupling rest on a further run, with no atom moved and the spins started along c. All the others leave it out. With Pa to Cm we haven't tested the coupling's effect on the formation energy against measurement, and it can differ much between functionals and between programs.", "The hull is built from a list of measured and predicted phases of these elements, in the same method. Most of those were relaxed by a learned potential and then loosely by DFT, which in a few left the potential's cell as it was.", "In our tests the cohesive energies of Th to Cm missed by up to 1 eV per atom.", "The density takes Pu's mass number as 244.", "A label such as Se1 counts that element's sites, in the structure's order.", "The formation energy is relative to bcc K, tetragonal Pa, distorted δ-Pu (not its usual form, antiferromagnetic in r²SCAN+rVV10, unlike the real metal) and trigonal Se.", "Our list of phases has no other structure of this formula, so none was compared.", "Few compounds of Pa have been made, so a missing competing phase is likelier than usual.", "A partly filled 5f shell has several states in r²SCAN, and a calculation can end in one that is up to 0.1 eV per atom above the lowest, with another gap and another ranking of the magnetic orders.", "The moments on protactinium and plutonium are the spins alone, without the orbital moment, which opposes the spin and is usually as large or larger. The real moments on protactinium and plutonium, and their order, may be quite different, or they may vanish. With five 5f electrons plutonium's real moment is about 1 μB at most, and with six it is zero, so a larger spin here doesn't mean a larger real moment.", "Protactinium and plutonium have no stable isotopes, so this crystal is radioactive.", "r²SCAN+rVV10 can choose the wrong magnetic order, or give one to a crystal that really has none."], "caution": "Some of these results are doubtful; see the notes after them.", "values": {"formation_energy_eV_per_atom": -1.793, "energy_above_hull_meV_per_atom": 11, "cohesive_energy_eV_per_atom": 4.62, "band_gap_eV": 0.23, "gap_is_direct": false, "least_direct_gap_eV": 0.26, "density_g_per_cm3": 5.95, "volume_Å3_per_atom": 31.84, "magnetic_order": "ferromagnetic", "kind_of_order_is_decided_in_this_method": false, "net_moment_μB_per_formula_unit": 16.0, "formation_energy_with_spin_orbit_eV_per_atom": -1.775, "band_gap_with_spin_orbit_eV": 0.2, "dimensions_of_bonding": 3, "is_polar": false, "nearest_neighbours_Å": {"Pa–Se": 2.86, "Pu–Se": 2.93, "K–Se": 3.3}, "neighbours": {"K": "6 Se (4 at 3.30 and 2 at 3.31 Å) [KSe₆ octahedron, angles 78 to 102°]", "Pa": "6 Se at 2.86 Å [PaSe₆ octahedron, angles 87 to 93°]", "Pu": "6 Se (2 at 2.93 and 4 at 2.94 Å) [PuSe₆ octahedron, angles 84 to 96°]", "Se1": "3 Pu at 2.93 Å and 3 K at 3.31 Å", "Se2": "1 Pa at 2.86 Å, 2 Pu at 2.94 Å and 2 K at 3.30 Å"}, "lowest_mixture_of_other_formulas": [{"formula": "KPuSe2", "space_group": "R-3m", "share_of_atoms": 0.533, "formation_energy_eV_per_atom": -1.837, "structure_is_from": "Alexandria"}, {"formula": "PaPu2Se5", "space_group": "Pnma", "share_of_atoms": 0.267, "formation_energy_eV_per_atom": -1.841, "structure_is_by_analogy": true}, {"formula": "K2PaSe3", "space_group": "C2/m", "share_of_atoms": 0.2, "formation_energy_eV_per_atom": -1.662, "structure_is_from": "Alexandria"}], "energy_above_that_mixture_meV_per_atom": 11}, "structure": {"cell": {"a": 8.524, "c": 22.771}, "sites": [["K", "9d", 0.5, 0, 0.5], ["Pa", "3a", 0, 0, 0], ["Pu", "9e", 0.5, 0, 0], ["Se", "6c", 0, 0, 0.2639], ["Se", "18h", 0.1627, 0.8373, 0.0685]], "relaxed_in": "r²SCAN+rVV10", "before_relaxation": {"source": "a calculated one from the Alexandria database", "space_group": "R-3m", "cell": {"a": 8.501, "c": 23.273}, "sites": [["K", "9d", 0.5, 0, 0.5], ["Pa", "3a", 0, 0, 0], ["Pu", "9e", 0.5, 0, 0], ["Se", "6c", 0, 0, 0.2657], ["Se", "18h", 0.161, 0.839, 0.0666]]}}, "notes_on_the_results": {"notes": ["Through its 6 Se, Pa shares edges with 6 Pu. Through its 6 Se, Pu shares edges with 2 Pa and 4 Pu. That count leaves out K.", "The relaxed crystal is itself among the listed phases, one from Alexandria.", "The magnetic order is undecided, since the lowest states are too close to rank with confidence.", "The band gap is indirect, from Γ to the zone-boundary point k = (0.5, 0, 0.5). Both edges of the gap belong to the majority spin. The least direct gap within one spin lies at Γ. r²SCAN puts the filled 5f levels of protactinium and plutonium too high and the empty ones too low, so the real gap may be much wider than r²SCAN's. Here k is in the reciprocal axes of the conventional cell.", "Spin–orbit coupling changes the gap by at most a third, and on average narrows the direct gaps by under a third of the least one, so the bands are taken not to be inverted by it."]}, "run_times": {"relaxation_and_ground_state": ["The learned potential PET-OMat, first guess at the structure, which DFT may not use (15 atoms): 8 s on 4 vCPUs (AMD EPYC).", "r²SCAN+rVV10 single point (15 atoms, 25 k-points, spin-polarised): 3.5 min on 4 vCPUs (Intel Xeon).", "r²SCAN+rVV10 single point, 17 runs (spin-polarised): from 39 s (15 atoms, 4×4×4 k-mesh, light settings) to 6.7 min (30 atoms, 32 k-points, light settings) on 16 vCPUs (Intel Xeon), summing to 43 min.", "r²SCAN+rVV10 relaxation (15 atoms, 50 k-points, spin-polarised, 6 steps): 3.4 min on 16 vCPUs (Intel Xeon).", "r²SCAN+rVV10 single point with band energies, 3 runs (15 atoms, spin-polarised): from 76 s (3×3×3 k-mesh, bands at 13 k-points) to 2.2 min (98 k-points, bands at 51 k-points) on 16 vCPUs (Intel Xeon), summing to 4.8 min.", "r²SCAN+rVV10+SOC single point with band energies, 2 runs (15 atoms, 3×3×3 k-mesh): 5.9 min (bands at 13 k-points) and 22 min (with a search for the band edges over many further k-points) on 16 vCPUs (Intel Xeon).", "Together these used 21 vCPU-hours."]}}